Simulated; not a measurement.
{"formula": "DyPSe3S", "space_group": "P-1", "property": "self-trapping of a carrier as a small polaron", "of": {"carrier": "electron"}, "method": {"name": "r²SCAN+rVV10 supercell at one k-point, searched from several distortions in PBEsol, with the carrier's self-interaction avoided by taking its energy from an orbital of the distorted, neutral cell and its forces from a run with a twentieth of it, and corrected for the cell's size", "program": "VASP 6.6.1, with our DFT code for the permittivities, and pydefect 0.10.1 for the correction", "known_error": "In 34 cases in oxides and halides, of which only three were free holes, it agreed with measurement on whether a carrier traps itself."}, "notes": ["A starting distortion around a single atom was calculated for Dy and P, and for no other element. The 4f shell of Dy is frozen, so the electron can't go into it here. If it does in the real crystal, it is trapped more deeply.", "Only a few of the crystal's bonds and sites were distorted, so a trap elsewhere isn't ruled out.", "The remaining notes are on the crystal's structure and ground state.", "Dy is calculated as trivalent, with its 4f electrons held in the core, so their moment and levels are left out. Its PAW file is pslibrary's, regenerated with an added f projector that was set by agreement with VASP.", "The gap in r²SCAN+rVV10 is typically 20 to 30% too narrow, by our tests."], "values": {"trapping_energy_eV": 0.0}, "structure": {"cell": {"a": 6.641, "b": 6.8, "c": 7.163, "alpha": 84.93, "beta": 88.43, "gamma": 80.18}, "sites": [["Dy", "2i", 0.2116, 0.1968, 0.0656], ["P", "2i", 0.3076, 0.7705, 0.7989], ["Se", "2i", 0.0737, 0.0423, 0.7344], ["Se", "2i", 0.1222, 0.5321, 0.7683], ["Se", "2i", 0.4267, 0.2612, 0.3841], ["S", "2i", 0.3951, 0.7777, 0.073]], "relaxed_in": "r²SCAN+rVV10", "starting_structure": "a calculated one from the Open Quantum Materials Database"}, "ground_state": {"method": "r²SCAN+rVV10", "program": "our DFT code", "energy_above_hull_meV_per_atom": 12, "magnetic_order_without_4f_moments": "none"}, "notes_on_the_results": {"notes": ["The supercell has 48 atoms, and its images lie 11.0 Å apart. In that cell, at one mean-value k-point, away from Γ, VASP relaxed two starting distortions with PBEsol, in which none bound the electron, and then the likeliest of them with r²SCAN+rVV10. In r²SCAN+rVV10, at that k-point, the undistorted cell's lowest empty orbital is 40% on Dy, 36% on Se and 19% on P, counting only what lies within spheres about the atoms, which would miss much of it if it is s-like.", "No self-trapped electron was found. Held on and around one P (one with 1 S and 3 Se neighbours), it costs 0.08 eV more than a free electron at the conduction-band bottom, and is on the verge of spreading out. So the trapping energy is given as 0, though that cost is within this method's error. A large polaron, wider than the cell, isn't ruled out."]}, "run_times": {"this_property": ["Our DFT code, r²SCAN single point (12 atoms, 36 k-points): 14 s on 4 vCPUs (Intel Xeon).", "Our DFT code, r²SCAN single point (12 atoms, 140 k-points): 19 s on 16 vCPUs (Intel Xeon).", "Our DFT code, r²SCAN single point with band energies, 2 runs (12 atoms, 36 k-points): 10 s (bands at 66 k-points) and 12 s (bands at 126 k-points) on 16 vCPUs (AMD EPYC).", "Our DFT code, r²SCAN single point with band energies (12 atoms, 36 k-points, bands at 15 k-points): 24 s on 4 vCPUs (Intel Xeon).", "Our DFT code, r²SCAN DFPT Γ-point phonons, permittivity and Born charges with their ground state (12 atoms, 48 k-points, 576-point k-mesh for the field's response in a reduced basis): 11 min on 16 vCPUs (AMD EPYC).", "pydefect, finite-size charge corrections: 6 s on 4 vCPUs (AMD EPYC)."]}}